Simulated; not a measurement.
{"formula": "RbBr", "space_group": "Fm-3m", "property": "the elastic constants, and the bulk, shear and Young's moduli, in a hybrid", "method": {"name": "small strains in a hybrid, starting from the crystal as relaxed in B3LYP", "program": "dft", "run_in": "B3LYP", "as_run": ["The DFT code strained the relaxed crystal in B3LYP. Its stresses are corrected for a coarse k-mesh by runs of r²SCAN."], "in_general": "The crystal is strained slightly along each independent direction, in the hybrid that relaxed it and its own magnetic order. Each cell's atoms are relaxed on a coarse k-mesh, and r²SCAN's change of stress on a fine one corrects for that, except in a magnetic or correlated insulator, or where a strain nearly closes r²SCAN's gap. The moduli are Hill's means at 0 K. The DFT code relaxes the crystal and each strained cell's atoms, and gives the stresses. Our own scripts combine them and fit the constants."}, "notes": ["The DFT code strained the relaxed crystal in B3LYP. Its stresses are corrected for a coarse k-mesh by runs of r²SCAN."], "values": {"bulk_modulus_in_GPa": 12, "shear_modulus_in_GPa": 6, "Young's_modulus_in_GPa": 16}, "structure": {"cell": {"a": 7.07}, "sites": [["Rb", "4a", 0, 0, 0], ["Br", "4b", 0.5, 0.5, 0.5]], "relaxed_in": "B3LYP", "starting_structure": "a measured one from the Crystallography Open Database"}, "notes_on_the_results": {"notes": ["Elastic constants in GPa (atoms relaxed under strains of about 1%): C₁₁ = 26.2, C₁₂ = 4.3, C₄₄ = 4.5.", "A polycrystal, by Hill's mean: bulk modulus 11.6 GPa, shear modulus 6.5 GPa, Young's modulus 16.4 GPa, Poisson's ratio 0.26.", "Held at the hybrid's lattice and not its own, and with its atoms relaxed, r²SCAN gives a bulk modulus of 10.1 GPa and a shear modulus of 6.3 GPa."]}, "run_times": {"this_calculation": ["r²SCAN relaxation in a fixed cell for the elastic constants, 3 runs (2 atoms, 6×6×6 k-mesh, 1 step): 2 to 5 s each on 4 vCPUs (AMD EPYC), summing to 11 s.", "B3LYP relaxation in a fixed cell for the elastic constants, 2 runs (2 atoms, 4×4×4 k-mesh, 1 step): 7 to 9 s each on 16 vCPUs (AMD EPYC).", "r²SCAN single point for the elastic constants, 4 runs (2 atoms): from 1 s (4×4×4 k-mesh) to 2 s (6×6×6 k-mesh) on 4 vCPUs (AMD EPYC), summing to 6 s.", "Together these used 5.4 vCPU-minutes."]}}